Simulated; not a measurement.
{"formula": "Mg2InGa6", "space_group": "Immm", "property": "Bader charges", "method": {"name": "r²SCAN, with Bader's analysis of the density", "program": "our DFT code", "known_error": "In our tests on over 100 crystals, our DFT code's and VASP's mean charges of an element differed by 0.01 e in the median, and by about 0.3 e at most, in perchlorates, where our DFT code's match a calculation with all the electrons."}, "notes": ["Sites are numbered by element in the order of the structure's list, and are given only where an element's atoms differ by 0.05 e or more.", "A Bader charge is not an oxidation state: in a salt it's usually smaller, and in an alloy it also counts how the atoms share the space.", "Our own script averages the atoms' charges, and gives any maximum of the density on a bond between two like atoms of a non-metal or metalloid to those atoms.", "Electrons between the atoms, as in an electride, count as an atom's unless the density has a maximum there."], "structure": {"cell": {"a": 4.06, "b": 7.053, "c": 12.506}, "sites": [["Mg", "4i", 0, 0, 0.3771], ["In", "2b", 0, 0.5, 0.5], ["Ga", "4g", 0, 0.3152, 0], ["Ga", "8l", 0, 0.1879, 0.1887]], "relaxed_in": "r²SCAN", "starting_structure": "a calculated one from the Alexandria database"}, "values": {"mean_charges_e": {"Mg": 1.57, "In": 0.32, "Ga": -0.58}, "charges_of_unlike_sites_e": {"Ga1": -0.88, "Ga2": -0.42}, "mean_basin_volumes_Å3": {"Mg": 6.6, "In": 24.8, "Ga": 23.5}}, "ground_state": {"method": "r²SCAN", "program": "our DFT code", "energy_above_hull_meV_per_atom": 47, "magnetic_order": "none"}, "run_times": {"this_property": ["Our DFT code, r²SCAN single point with Bader charges (9 atoms, 480 k-points): 28 s on 4 vCPUs (AMD EPYC)."]}}